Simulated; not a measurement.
{"series": "F on the dangling bonds in a stack of Al₂O₃ on Ga-terminated GaAs(001)", "what_changes": "the site", "about": "These values are gathered from the members' own records, and the series may have further members that aren't given here. A pair of members is compared in the methods that have both. The methods disagree on it if two put it in opposite orders, each by more than any stated margin, and it's otherwise too close to tell if one is within that margin. Signs are counted likewise. A percentage is null where the mean size is within the margin. Agreement between methods doesn't show that they're right.", "quantities": [{"quantity": "the binding energy against the free atoms or radicals, in eV, with the Fermi level at mid-gap in GaAs", "methods_and_checks": ["Plane-wave PAW DFT, with waves that fade out about a cutoff of 510 eV and end at 561, the one k-point (¼, ¼, ¼) and 0.01 eV of Gaussian smearing. The meta-GGA r²SCAN and the screened hybrid HSE06 each relaxed all the atoms, at a fixed lattice. The learned potential PET-MAD proposed the forms. Each defect is in its lowest held charge, and a group such as OH is whole unless a note says otherwise. A layer's band edges are calculated apart, in the same functional on a k-mesh, and lined up by the potential at its inner atoms. They are the bulk material's, and lack a thin layer's confinement, though a monolayer's are those of the lone sheet. A crystal's have r²SCAN's shift from spin–orbit coupling, which nothing else has, and a glass's lie in the tails of its bands. Against 10 measured activation energies of H₂'s reaction with dangling bonds and of the H's loss, with zero-point terms, HSE06 was 0.35 eV off on average (16% of their size). That missed our marks, but beat predicting no change between like cases. The others' mean misses were: HISS 0.36 eV (17%), r²SCAN 0.39 eV (18%). At the Si and Ge of a channel, its barriers counted from H₂ in the gas were on average 0.33 eV too low (21%), and its energies to free an H atom 0.48 eV too high (18%). Some of the measured barriers count from H₂ dissolved in the oxide, which could move that first error by 0.1 eV (6%) either way. Those are all in Si, SiGe, SiC or SiO₂, and no other material's, passivant's or step's energy was checked. r²SCAN's anharmonic X–H stretches were on average 2.6% from 12 measured ones, some of them on free surfaces. That failed our check, as it did no better between like cases than predicting no change. Against 10 measured levels of dangling bonds at Si and SiC under SiO₂, HSE06 was 0.58 eV off on average (28% of the gap). That failed our check, as it did no better between like cases than predicting no change. On Si its +1/0 levels were on average 0.31 eV too low (28%), and its 0/−1 levels 0.13 eV too high (12%). On SiC those of a C adatom over a second-layer C, which may not be the measured centre, were 2.01 eV too high (62%). Against 46 measured levels of main-group defects in bulk crystals, placed in the middle of such stacks' channels, HSE06 gave a value for 43, and was 0.13 eV off on average (7% of the gap). That missed our marks, but beat predicting no change between like cases. Against 24 measured levels of transition metals placed likewise, HSE06 was 0.18 eV off on average (13% of the gap). That passed our check. Against 9 measured levels in insulators, which are less surely assigned, HSE06 gave a value for 7, and was 0.54 eV off on average (8% of the insulator's calculated gap), mostly too low. That missed our marks, but beat predicting no change between like cases. Against 36 measured valence offsets at insulators, HSE06 was 0.73 eV off on average (36% of their size), mostly too low. That missed our marks, but beat predicting no change between like cases. HSE06's isotropic hyperfine couplings were a median of 22% from 9 measured ones. That missed our marks, but beat predicting no change between like cases. For Al₂O₃ on Ga-terminated GaAs(001), the HSE06 barrier for holes from GaAs into amorphous Al₂O₃, as a mean over its interfaces, is 0.04 eV (1%) under the median of 3 laboratories' measurements, which span 0.7 eV. For Al₂O₃ on Ga-terminated GaAs(001), the HSE06 barrier for electrons from the valence edge of GaAs into amorphous Al₂O₃, as a mean over its interfaces, is 0.83 eV (24%) under the median of 2 laboratories' measurements. "], "members": [{"member": "a dangling bond on Ga, backed by two As and one O, at H115, 0.7 Å into the GaAs from interface 1, the upper cation-terminated (001) face of GaAs under Al₂O₃", "note": "At mid-gap HSE06 has the charge +1 when bare, and 0 with the passivant. The stack was built round an H atom at this site, so a larger passivant may have less room than one that was there as the insulator grew. In HSE06 the passivant isn't only a cap, as it also bonds to other atoms: in charge 0, Al181. Such a charge's energies aren't those of one bond. Bare: In charge +1 the atoms ended in different forms in HSE06 and r²SCAN, so part of their difference is one of structure.", "HSE06": 5.23, "HISS": 5.34, "r²SCAN": 5.62}, {"member": "a dangling bond on Ga, backed by two As and one O, at H121, 0.5 Å into the GaAs from interface 2, the lower cation-terminated (001) face of GaAs under Al₂O₃", "note": "At mid-gap HSE06 has the charge +1 when bare, and 0 with the passivant. The stack was built round an H atom at this site, so a larger passivant may have less room than one that was there as the insulator grew.", "HSE06": 5.2, "HISS": 5.37, "r²SCAN": 5.53}], "agreement": {"margin": 0.05, "all methods": {"on_each_member's_sign": {"agree": 2, "disagree": 0}, "on_each_pair's_order": {"agree": 0, "disagree": 0, "too_close_to_tell": 1}}, "HISS against HSE06": {"on_each_member's_sign": {"agree": 2, "disagree": 0}, "on_each_pair's_order": {"agree": 0, "disagree": 0, "too_close_to_tell": 1}, "mean_difference": 0.14, "mean_absolute_difference_as_percent_of_the_mean_size": 2.7, "mean_absolute_difference_in_changes_between_members_as_percent_of_their_mean_size": null}, "r²SCAN against HSE06": {"on_each_member's_sign": {"agree": 2, "disagree": 0}, "on_each_pair's_order": {"agree": 0, "disagree": 0, "too_close_to_tell": 1}, "mean_difference": 0.36, "mean_absolute_difference_as_percent_of_the_mean_size": 6.9, "mean_absolute_difference_in_changes_between_members_as_percent_of_their_mean_size": null}}}, {"quantity": "the energy that passivation takes up, in eV, with atoms exchanged with their elements and the Fermi level at mid-gap in GaAs", "methods_and_checks": ["Plane-wave PAW DFT, with waves that fade out about a cutoff of 510 eV and end at 561, the one k-point (¼, ¼, ¼) and 0.01 eV of Gaussian smearing. The meta-GGA r²SCAN and the screened hybrid HSE06 each relaxed all the atoms, at a fixed lattice. The learned potential PET-MAD proposed the forms. Each defect is in its lowest held charge, and a group such as OH is whole unless a note says otherwise. A layer's band edges are calculated apart, in the same functional on a k-mesh, and lined up by the potential at its inner atoms. They are the bulk material's, and lack a thin layer's confinement, though a monolayer's are those of the lone sheet. A crystal's have r²SCAN's shift from spin–orbit coupling, which nothing else has, and a glass's lie in the tails of its bands. Against 10 measured activation energies of H₂'s reaction with dangling bonds and of the H's loss, with zero-point terms, HSE06 was 0.35 eV off on average (16% of their size). That missed our marks, but beat predicting no change between like cases. The others' mean misses were: HISS 0.36 eV (17%), r²SCAN 0.39 eV (18%). At the Si and Ge of a channel, its barriers counted from H₂ in the gas were on average 0.33 eV too low (21%), and its energies to free an H atom 0.48 eV too high (18%). Some of the measured barriers count from H₂ dissolved in the oxide, which could move that first error by 0.1 eV (6%) either way. Those are all in Si, SiGe, SiC or SiO₂, and no other material's, passivant's or step's energy was checked. r²SCAN's anharmonic X–H stretches were on average 2.6% from 12 measured ones, some of them on free surfaces. That failed our check, as it did no better between like cases than predicting no change. Against 10 measured levels of dangling bonds at Si and SiC under SiO₂, HSE06 was 0.58 eV off on average (28% of the gap). That failed our check, as it did no better between like cases than predicting no change. On Si its +1/0 levels were on average 0.31 eV too low (28%), and its 0/−1 levels 0.13 eV too high (12%). On SiC those of a C adatom over a second-layer C, which may not be the measured centre, were 2.01 eV too high (62%). Against 46 measured levels of main-group defects in bulk crystals, placed in the middle of such stacks' channels, HSE06 gave a value for 43, and was 0.13 eV off on average (7% of the gap). That missed our marks, but beat predicting no change between like cases. Against 24 measured levels of transition metals placed likewise, HSE06 was 0.18 eV off on average (13% of the gap). That passed our check. Against 9 measured levels in insulators, which are less surely assigned, HSE06 gave a value for 7, and was 0.54 eV off on average (8% of the insulator's calculated gap), mostly too low. That missed our marks, but beat predicting no change between like cases. Against 36 measured valence offsets at insulators, HSE06 was 0.73 eV off on average (36% of their size), mostly too low. That missed our marks, but beat predicting no change between like cases. HSE06's isotropic hyperfine couplings were a median of 22% from 9 measured ones. That missed our marks, but beat predicting no change between like cases. For Al₂O₃ on Ga-terminated GaAs(001), the HSE06 barrier for holes from GaAs into amorphous Al₂O₃, as a mean over its interfaces, is 0.04 eV (1%) under the median of 3 laboratories' measurements, which span 0.7 eV. For Al₂O₃ on Ga-terminated GaAs(001), the HSE06 barrier for electrons from the valence edge of GaAs into amorphous Al₂O₃, as a mean over its interfaces, is 0.83 eV (24%) under the median of 2 laboratories' measurements. "], "members": [{"member": "a dangling bond on Ga, backed by two As and one O, at H115, 0.7 Å into the GaAs from interface 1, the upper cation-terminated (001) face of GaAs under Al₂O₃", "note": "At mid-gap HSE06 has the charge +1 when bare, and 0 with the passivant. The stack was built round an H atom at this site, so a larger passivant may have less room than one that was there as the insulator grew. In HSE06 the passivant isn't only a cap, as it also bonds to other atoms: in charge 0, Al181. Such a charge's energies aren't those of one bond. Bare: In charge +1 the atoms ended in different forms in HSE06 and r²SCAN, so part of their difference is one of structure.", "HSE06": -4.46, "HISS": -4.69, "r²SCAN": -4.76}, {"member": "a dangling bond on Ga, backed by two As and one O, at H121, 0.5 Å into the GaAs from interface 2, the lower cation-terminated (001) face of GaAs under Al₂O₃", "note": "At mid-gap HSE06 has the charge +1 when bare, and 0 with the passivant. The stack was built round an H atom at this site, so a larger passivant may have less room than one that was there as the insulator grew.", "HSE06": -4.42, "HISS": -4.73, "r²SCAN": -4.67}], "agreement": {"margin": 0.05, "all methods": {"on_each_member's_sign": {"agree": 2, "disagree": 0}, "on_each_pair's_order": {"agree": 0, "disagree": 0, "too_close_to_tell": 1}}, "HISS against HSE06": {"on_each_member's_sign": {"agree": 2, "disagree": 0}, "on_each_pair's_order": {"agree": 0, "disagree": 0, "too_close_to_tell": 1}, "mean_difference": -0.27, "mean_absolute_difference_as_percent_of_the_mean_size": 6.1, "mean_absolute_difference_in_changes_between_members_as_percent_of_their_mean_size": null}, "r²SCAN against HSE06": {"on_each_member's_sign": {"agree": 2, "disagree": 0}, "on_each_pair's_order": {"agree": 0, "disagree": 0, "too_close_to_tell": 1}, "mean_difference": -0.275, "mean_absolute_difference_as_percent_of_the_mean_size": 6.2, "mean_absolute_difference_in_changes_between_members_as_percent_of_their_mean_size": null}}}]}